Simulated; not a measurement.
{"formula": "V3MoAl", "space_group": "P-1", "property": "plasma frequency and Fermi velocity", "method": {"name": "r²SCAN", "program": "The DFT code and BoltzTraP2 26.3.1", "known_error": "In our tests on 28 metals, its plasma frequencies missed the measured ones by 13% in the median and were mostly too high, most of all in the magnets Fe and FeSn, at 1.7 and 2.6 times the measured."}, "notes": ["BoltzTraP2 interpolated the bands from 8882 irreducible k-points. The sums over the Fermi surface are at 300 K, without spin–orbit coupling. The plasma frequency is Drude's, unscreened. All electrons are taken to have one mean free path λ, which isn't calculated. Correlations that make electrons heavier are left out."], "structure": {"cell": {"a": 5.029, "b": 7.398, "c": 7.996, "alpha": 82.62, "beta": 80.1, "gamma": 74.89}, "sites": [["V", "2i", 0.0071, 0.0449, 0.1693], ["V", "2i", 0.1032, 0.2584, 0.8774], ["V", "2i", 0.2293, 0.462, 0.5729], ["V", "2i", 0.3424, 0.631, 0.2762], ["V", "2i", 0.3902, 0.751, 0.6191], ["V", "2i", 0.424, 0.8495, 0.9815], ["Mo", "2i", 0.1773, 0.3357, 0.228], ["Mo", "2i", 0.2735, 0.5541, 0.9227], ["Al", "2i", 0.074, 0.1542, 0.5324], ["Al", "2i", 0.4756, 0.9451, 0.3066]], "relaxed_in": "r²SCAN", "starting_structure": "a calculated one from the Alexandria database"}, "values": {"plasma_frequency_eV": 2.21, "rms_fermi_velocity_1e5_m_per_s": 1.84, "resistivity_times_mean_free_path_1e-16_ohm_m2": 20.2, "lowest_plasma_frequency_eV": 1.97, "highest_plasma_frequency_eV": 2.39, "resistivity_times_mean_free_path_along_best_axis_1e-16_ohm_m2": 17.2, "resistivity_times_mean_free_path_along_worst_axis_1e-16_ohm_m2": 25.1}, "ground_state": {"method": "r²SCAN", "program": "dft", "energy_above_hull_meV_per_atom": 100, "magnetic_order": "none"}, "notes_on_the_results": {"notes": ["The plasma frequency is 2.39 eV at 5° from [10−1], 2.25 at 14° from [110] and 1.97 at 30° from [1−10], with a root mean square of 2.21. On their own k-mesh, these sums have 0.78 states per eV and atom at the Fermi level.", "The resistivity times λ is 17.2 × 10⁻¹⁶ Ω m² at 10° from [10−1], 19.8 at 20° from [110] and 25.1 at 31° from the normal to the bc plane, with a harmonic mean of 20.2."]}, "run_times": {"this_property": ["r²SCAN single point with band energies, 23 runs (20 atoms, 192 k-points): from 50 s (bands at 136 k-points) to 3.2 min (bands at 808 k-points) on 16 vCPUs, summing to 36 min.", "BoltzTraP2, band interpolation and Boltzmann transport, 4 runs (20 atoms, 12 bands): from 4 s (136 irreducible k-points) to 49 s (3,044 irreducible k-points) on 4 vCPUs (AMD EPYC), summing to 65 s.", "BoltzTraP2, band interpolation and Boltzmann transport (20 atoms, 12 bands, 8,882 irreducible k-points): 3.2 min on 32 vCPUs (AMD EPYC).", "Together these used 12 vCPU-hours."]}}